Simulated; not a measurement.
{"formula": "Ti6CuBi2", "space_group": "P-62m", "property": "altermagnetism and spin splitting", "method": {"name": "r²SCAN", "program": "dft", "known_error": "Its classing of a given order agreed with a second analysis for all 137 antiferromagnets in our tests, so it is as sure as the calculated order and structure."}, "notes": ["The values leave out spin–orbit coupling.", "The remaining notes are on the crystal's structure and ground state.", "r²SCAN can give a metal moments that are too large, or that the real one lacks, and can choose the wrong order."], "caution": "The crystal's structure or ground state is in some doubt; see the notes after the results.", "structure": {"cell": {"a": 7.303, "c": 3.633}, "sites": [["Ti", "3f", 0.3813, 0, 0], ["Ti", "3g", 0.769, 0, 0.5], ["Cu", "1a", 0, 0, 0], ["Bi", "2d", "1/3", "2/3", 0.5]], "relaxed_in": "r²SCAN", "starting_structure": "a calculated one from the Alexandria database"}, "values": {"is_altermagnet": false, "largest_spin_moment_within_a_sphere_μB": 0.67}, "ground_state": {"method": "r²SCAN", "program": "dft", "energy_above_hull_meV_per_atom": 39, "magnetic_order": "antiferromagnetic"}, "notes_on_the_results": {"notes": ["In the calculated order, spins are opposed in all of the Ti1–Ti1 pairs at 3.63 Å and in 2/3 at 3.95 Å. An element's sites are numbered as they come in the structure. The real crystal's pattern can be another.", "It isn't an altermagnet, since a translation takes one spin's atoms to the other's, which makes the two spins' bands the same at every k-point. None of the orders that were searched is one.", "The remaining notes are on the crystal's structure and ground state.", "In its magnetic order, a distortion strains the crystal by up to 0.3% and shifts atoms by up to 0.01 Å, which is averaged out in the structure that is given."]}}